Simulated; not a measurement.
{"formula": "Mg(HSO4)2·H2O", "space_group": "P2_1/c", "property": "orbital make-up of the electronic states", "method": {"name": "r²SCAN+rVV10, with Löwdin's projections of the states", "program": "our DFT code", "known_error": "In our tests on 61 crystals, our DFT code and VASP agreed within 0.05 eV on a centre and 1 point on a share nine times in ten, but another choice of orbitals often changes a share by 10 to 60% of itself, and typically moves a centre by 0.1 eV, or by 0.3 for an early metal's d and 0.7 for a metal's p."}, "notes": ["Our DFT code projects the states on free atoms' orbitals, made orthogonal by Löwdin's method, and our own script averages over energy, so counts and shares are approximate.", "A shell's centre is the mean energy of the middle 80% of its filled states, over all its element's atoms, and its marks are the means around their 10% and 90% points. Its count includes its share of the bonds, so a formally empty shell has one too.", "What a shell has below the lowest energy that is counted, as in the 2s bands of N, O and F, is left out, so its count can be short.", "Energies are from the valence-band top, and states are counted down to −12 eV. A shell may have gaps between its marks, so its centre is a mean and needn't be a level. Weight in a distant band can pull a mark far out, and the centre too.", "The shares of the highest filled and the lowest empty state are means over any states that are degenerate with them. Those within 0.3 eV can differ, since a flatter band nearby can outweigh that state.", "The remaining notes are on the crystal's structure and ground state.", "The gap in r²SCAN+rVV10 is typically 20 to 30% too narrow, by our tests."], "caution": "Some of these results are doubtful; see the notes after them.", "structure": {"cell": {"a": 8.505, "b": 4.923, "c": 15.893, "beta": 110.31}, "sites": [["Mg", "4e", 0.2425, 0.2467, 0.4896], ["H", "4e", 0.1548, 0.0647, 0.235], ["H", "4e", 0.1943, 0.6108, 0.2466], ["H", "4e", 0.3076, 0.718, 0.8265], ["H", "4e", 0.4172, 0.7351, 0.7256], ["S", "4e", 0.001, 0.7448, 0.3879], ["S", "4e", 0.4711, 0.7409, 0.6036], ["O", "4e", 0.0424, 0.0306, 0.4054], ["O", "4e", 0.0922, 0.2413, 0.2166], ["O", "4e", 0.1168, 0.1405, 0.0725], ["O", "4e", 0.1493, 0.5732, 0.4064], ["O", "4e", 0.2603, 0.7228, 0.7612], ["O", "4e", 0.3208, 0.5953, 0.0657], ["O", "4e", 0.3813, 0.1438, 0.4102], ["O", "4e", 0.4449, 0.0433, 0.0759], ["O", "4e", 0.4807, 0.2493, 0.7928]], "relaxed_in": "r²SCAN+rVV10", "starting_structure": "a measured one from the Crystallography Open Database"}, "values": {"filled_shells": {"H 1s": {"electrons_per_atom": 0.4, "centre_eV": -7.16, "lower_mark_eV": -9.6, "upper_mark_eV": -3.9}, "S 3p": {"electrons_per_atom": 1.3, "centre_eV": -6.03, "lower_mark_eV": -8.3, "upper_mark_eV": -3.2}, "O 2p": {"electrons_per_atom": 4.9, "centre_eV": -2.93, "lower_mark_eV": -7.2, "upper_mark_eV": -0.3}}, "shares_within_0.3_eV_of_the_valence_band_top_percent": {"O 2p": 99, "the rest": 1}, "shares_within_0.3_eV_of_the_conduction_band_bottom_percent": {"H 1s": 30, "O 2p": 6, "the rest": 64}, "shares_of_the_highest_filled_state_percent": {"O 2p": 99, "the rest": 1}, "shares_of_the_lowest_empty_state_percent": {"H 1s": 30, "O 2p": 5, "the rest": 66}}, "ground_state": {"method": "r²SCAN+rVV10", "program": "our DFT code", "energy_above_hull_meV_per_atom": 0, "magnetic_order": "none"}, "notes_on_the_results": {"notes": ["The rest of the states lies in shells that aren't named, such as most elements' outer s, or in no orbital, as between the atoms. At the conduction-band bottom it is so large that the named shells are a poor description. Most metals' empty p shells aren't projected on, so their neighbours' counts and shares take in part of that weight.", "The remaining notes are on the crystal's structure and ground state.", "Learned potentials relaxed some other structures of this formula and put them higher, and DFT didn't calculate them, so one may still be lower."]}, "run_times": {"this_property": ["Our DFT code, r²SCAN+rVV10 single point with density of states (64 atoms, 45 k-points, 308-point k-mesh for the density of states): 91 s on 16 vCPUs (AMD EPYC)."]}}